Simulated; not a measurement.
{"formula": "InAl4Sb5", "space_group": "Imm2", "property": "point defect", "of": {"defect": "Al vacancy", "site": ["Al", "4d", 0, 0.3975, 0.9989]}, "method": {"name": "HSE06 supercell at one k-point, with the atoms held where r²SCAN+rVV10 left them after a search in PBEsol, and corrected for its size", "program": "VASP 6.6.1, with our DFT code for the band gap and the permittivities, and pydefect 0.10.1 for the correction", "known_error": "This sort of defect wasn't checked systematically, but donors' levels deeper than 0.1 eV were 0.3 eV from measured ones on average, and anion vacancies' 0.5 eV."}, "notes": ["At a charge of −1 or above, the vacancy's holes can bond the anions around it in many ways. So further starting structures brought those anions together, or moved one towards the empty site. The most promising new structures, if any, were also relaxed in r²SCAN+rVV10, and count where it finds them clearly lower. A still lower one isn't ruled out.", "The remaining notes are on the crystal's structure and ground state.", "The gap in r²SCAN+rVV10 is typically 20 to 30% too narrow, by our tests.", "With spin–orbit coupling a gap in r²SCAN+rVV10 is usually too narrow, so it needn't be nearer the real one than the gap without."], "caution": "Some of these results are doubtful; see the notes after them.", "structure": {"cell": {"a": 4.401, "b": 22.021, "c": 6.23}, "sites": [["In", "2a", 0, 0, 0], ["Al", "4d", 0, 0.2021, 0.0005], ["Al", "4d", 0, 0.3975, 0.9989], ["Sb", "2b", 0, 0.5, 0.2244], ["Sb", "4d", 0, 0.1053, 0.2564], ["Sb", "4d", 0, 0.3, 0.2548]], "relaxed_in": "r²SCAN+rVV10", "starting_structure": "a calculated one, made by putting other elements into a structure from the Materials Project or the Crystallography Open Database and relaxing it with the learned potential PET-OMat"}, "values": {"host_band_gap_eV": 1.6, "stable_charges": [1, -1, -2, -3], "further_charges_may_be_stable": true, "transition_levels": [{"charges": "+1/-1", "above_valence_band_eV": 0.65, "below_conduction_band_eV": 0.95}, {"charges": "-1/-2", "above_valence_band_eV": null, "below_conduction_band_eV": null}, {"charges": "-2/-3", "above_valence_band_eV": null, "below_conduction_band_eV": null}]}, "ground_state": {"method": "r²SCAN+rVV10", "program": "our DFT code", "energy_above_hull_meV_per_atom": 3, "magnetic_order": "none"}, "notes_on_the_results": {"notes": ["Charges from +1 to −3 were calculated, in a supercell of 50 atoms whose images lie 10.8 Å apart. There, at one mean-value k-point, away from Γ, VASP relaxed 33 defect structures with PBEsol, and then, with r²SCAN+rVV10, the best at each charge that the defect held. A relaxation stops, often at its first step in the second functional, once it is predicted to gain under 4 meV more in the first or 8 meV in the second, and that gain is counted. One that runs out of steps may have up to 50 meV left. The size correction (after Kumagai and Oba) uses a static permittivity of 12.3. Of two sites it is on the one that is lowest at a charge of −3, by 0.14 eV in PBEsol. Its other charges were started only there, and on another site its levels may differ.", "VASP then ran HSE06 on five of the defect's structures and on the perfect cell, with the atoms held. Those are the states that were stable in r²SCAN or might become so, and the hybrid hasn't tested any other charge. The valence-band top is the perfect cell's highest level, moved by r²SCAN's step from its k-point to the true top, and the gap of 1.6 eV is HSE06's by our DFT code. These values leave out spin–orbit coupling, which narrows the ground state's gap by 0.18 eV.", "A carrier that is widely spread in r²SCAN isn't shown to be localised in the hybrid. In so small a cell its exchange with itself and the size correction then make its level too deep, so that isn't settled. In our tests such acceptors came out 0.15 to 0.35 eV deeper than measured.", "A hybrid can put a charge's structures and spins in another order than r²SCAN+rVV10 does, and tends to favour bonds between anions. So any other one that r²SCAN+rVV10 had relaxed was to be repeated too, if by r²SCAN+rVV10's differences of energy it would come within 0.2 eV of being stable in HSE06, or within 0.8 eV where it has more such bonds than r²SCAN+rVV10's choice. That added one run, at a charge of −1, but that changes none of the stable states.", "As the Fermi level rises through the gap, the defect's charge goes from +1 to −1, then −2, then −3. (+1/−1) lies 0.65 eV above the valence-band top and 0.95 eV below the conduction-band bottom. It takes more than one electron at once (negative U), and there the charge 0 lies 0.16 eV higher. (−1/−2) isn't settled, and came out 0.65 eV above the valence-band top and 0.95 eV below the conduction-band bottom. (−2/−3) isn't settled, and came out 0.85 eV above the valence-band top and 0.75 eV below the conduction-band bottom.", "Counting from the valence-band top, the study from r²SCAN+rVV10's energies, in the same gap, has (+1/−1) at 0.57 eV; (−1/−2) at 0.65 eV; (−2/−3) at 0.69 eV.", "At a charge of −3, its 4 nearest Sb (at first 2.67 Å away) move about 0.3 Å inwards. At a charge of −2, with one unpaired electron and 42% of the atoms' spin on one Sb, its 4 nearest Sb (at first 2.67 Å away) move about 0.25 Å inwards. At a charge of −1, with two unpaired electrons and 55% of the atoms' spin on three Sb, its 4 nearest Sb (at first 2.67 Å away) move by 0.1 to 0.4 Å inwards. At a charge of +1, one Sb atom nearby moves 2.3 Å, into the empty site, and then has 3 Sb at 2.85 to 2.88 Å.", "No charge more positive than +1 was calculated, though one was stable low in the gap for most such vacancies that we took further, so a level may be missing. Each charge's spin was chosen at a k-point that splits degenerate levels, and in PBEsol unless another came close there, so a higher one may be the true one. At a charge of +1 it has in effect become Sb on Al's site beside a vacancy of Sb. No barrier to that change was calculated, so a plain vacancy may persist, with other levels. Only the nearest neighbours are listed, so longer bonds may be left out."]}, "run_times": {"this_property": ["Our DFT code, r²SCAN single point, 2 runs (10 atoms): 10 s (25 k-points) and 25 s (120 k-points) on 4 vCPUs (Intel Xeon).", "Our DFT code, r²SCAN single point with band energies, 5 runs (10 atoms): from 6 s (25 k-points, bands at 7 k-points) to 62 s (25 k-points, bands at 63 k-points) on 4 vCPUs, summing to 1.8 min.", "Our DFT code, HSE06 single point with band energies (10 atoms, 64 k-points, bands at 3 k-points): 3.0 min on 16 vCPUs (AMD EPYC).", "Our DFT code, r²SCAN DFPT Γ-point phonons, permittivity and Born charges with their ground state (10 atoms, 80 k-points, 280-point k-mesh for the density and further k-points of its own for the field's response): 2.2 min on 16 vCPUs (AMD EPYC).", "pydefect, finite-size charge corrections, 43 runs: 2 to 3 s each on 4 vCPUs, summing to 1.8 min.", "Its runs, timed or not, include those on the perfect crystal, and the semilocal search for the defect's structures."]}}